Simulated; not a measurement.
{"formula": "RbFeF4", "space_group": "P4/mbm", "property": "band gap", "method": {"name": "HSE06, without phonons or spin–orbit coupling", "program": "dft", "known_error": "In our tests on 44 magnetic insulators of 3d metals, HSE06 missed the measured gap, mostly an edge of absorption, by 0.7 eV on average, and was usually too wide."}, "notes": ["Whether the gap is direct is judged in the zone of the magnetic cell, which is twice as large as the crystal's primitive cell and folds its bands.", "Excitations within a partly filled d shell can absorb light far below this gap.", "The remaining notes are on the crystal's structure and ground state.", "A real form can lie above another if it is made at high pressure or temperature. DFT can also misrank two forms, as r²SCAN puts rutile above anatase, and hcp Co above bcc.", "r²SCAN+U can choose the wrong magnetic order, or give one to a crystal that really has none."], "structure": {"cell": {"a": 5.363, "c": 6.443}, "sites": [["Rb", "2c", 0, 0.5, 0.5], ["Fe", "2a", 0, 0, 0], ["F", "4e", 0, 0, 0.2934], ["F", "4g", 0.1868, 0.6868, 0]], "relaxed_in": "r²SCAN+U (U = 2.5 eV on Fe)", "starting_structure": "a calculated one from the Materials Project"}, "values": {"band_gap_eV": 4.93, "gap_type": "direct", "least_direct_gap_eV": 4.93, "sizes_of_the_largest_moments_within_atomic_spheres_μB": {"Fe": 4.07, "F": 0.11}}, "ground_state": {"method": "r²SCAN+U", "program": "dft", "energy_above_hull_meV_per_atom": 7, "band_gap_eV": 3.61, "magnetic_order": "antiferromagnetic"}, "notes_on_the_results": {"notes": ["The remaining notes are on the crystal's structure and ground state.", "The crystal lies 7 meV per atom above another structure of this formula, a measured one (COD 1000439) in space group Pbcm."]}, "run_times": {"this_property": ["HSE06 single point with band energies (24 atoms, 16 k-points, bands at 3 k-points, spin-polarised): 42 s on 16 vCPUs (AMD EPYC)."]}}